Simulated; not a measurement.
{"formula": "GeAs", "space_group": "R-3m", "property": "orbital make-up of the electronic states", "method": {"name": "r²SCAN+rVV10, with Löwdin's projections of the states", "program": "our DFT code", "known_error": "In our tests on 61 crystals, our DFT code and VASP agreed within 0.05 eV on a centre and 1 point on a share nine times in ten, but another choice of orbitals often changes a share by 10 to 60% of itself, and typically moves a centre by 0.1 eV, or by 0.3 for an early metal's d and 0.7 for a metal's p."}, "notes": ["Our DFT code projects the states on free atoms' orbitals, made orthogonal by Löwdin's method, and our own script averages over energy, so counts and shares are approximate.", "A shell's centre is the mean energy of the middle 80% of its filled states, over all its element's atoms, and its marks are the means around their 10% and 90% points. Its count includes its share of the bonds, so a formally empty shell has one too.", "Energies are from the Fermi level, and states are counted down to −17 eV. A shell may have gaps between its marks, so its centre is a mean and needn't be a level. Weight in a distant band can pull a mark far out, and the centre too.", "Densities of states are of both spins, and are converged to about 5%, except beside narrow peaks and in dips. Those at the Fermi level are averaged over about 0.1 eV, so beside a steep edge they take in its tail.", "The rest of the states lies in shells that aren't named, such as most elements' outer s, or in no orbital, as between the atoms."], "structure": {"cell": {"a": 3.774, "c": 23.415}, "sites": [["Ge", "6c", 0, 0, 0.052], ["As", "6c", 0, 0, 0.2336]], "relaxed_in": "r²SCAN+rVV10", "starting_structure": "a calculated one from the Alexandria database"}, "values": {"filled_shells": {"Ge 4s": {"electrons_per_atom": 1.3, "centre_eV": -9.82, "lower_mark_eV": -13.6, "upper_mark_eV": -5.5}, "Ge 4p": {"electrons_per_atom": 2.5, "centre_eV": null, "lower_mark_eV": null, "upper_mark_eV": -2.0}, "As 4s": {"electrons_per_atom": 1.7, "centre_eV": -11.08, "lower_mark_eV": -13.6, "upper_mark_eV": -4.5}, "As 4p": {"electrons_per_atom": 3.4, "centre_eV": -3.61, "lower_mark_eV": -8.1, "upper_mark_eV": -1.7}}, "states_at_the_fermi_level_per_eV_per_atom": 0.044, "mean_states_per_eV_per_atom_in_ranges_from_the_fermi_level": {"−1.5 to 0 eV": 0.12, "−0.3 to 0 eV": 0.036, "0 to 0.3 eV": 0.044, "0 to 1.5 eV": 0.28}, "shares_at_the_fermi_level_percent": {"As 4p": 52, "Ge 4s": 22, "Ge 4p": 16, "As 4s": 6, "the rest": 4}, "states_at_the_fermi_level_per_eV_per_atom_of_its_element": {"Ge 4s": 0.019, "Ge 4p": 0.014, "As 4s": 0.006, "As 4p": 0.046}}, "ground_state": {"method": "r²SCAN+rVV10", "program": "our DFT code", "energy_above_hull_meV_per_atom": 31, "magnetic_order": "none"}, "notes_on_the_results": {"notes": ["Part of Ge 4p lies far down, among the s bands, which pull its lower mark down to −11.6 eV, and can pull its centre too, which comes out at −4.88 eV, so neither is given as a value.", "Within 1.5 eV of the Fermi level the density of states, per eV and atom and averaged over about 0.1 eV, is highest (0.68) at +1.25 eV. Within 1.5 eV of the Fermi level it is lowest (0.034) at −0.15 eV.", "The remaining notes are on the crystal's structure and ground state.", "The crystal lies 31 meV per atom above another structure of this formula, one from the Materials Project in space group C2/m."]}, "run_times": {"this_property": ["Our DFT code, r²SCAN+rVV10 single point with density of states (4 atoms, 11×11×11 k-mesh, 20×20×20 k-mesh for the density of states): 23 s on 16 vCPUs (Intel Xeon)."]}}